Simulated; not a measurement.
{"formula": "Mg2B2O5", "space_group": "P-1", "property": "point defect", "of": {"defect": "N on O's site", "site": ["O", "2i", 0.0632, 0.8618, 0.3001]}, "method": {"name": "r²SCAN supercell at one k-point, searched from several starting structures in PBEsol, relaxed in VASP, given its energies by single points in our DFT code, corrected for its size, and set against HSE06's band edges", "program": "VASP 6.6.1 for the supercells' structures, with our DFT code for their energies, our DFT code for the band edges and the permittivity, our DFT code for the search for higher spins, and pydefect 0.10.1 for the correction", "known_error": "Twenty-four acceptors' levels were 0.26 eV from measured ones on average, and mostly too deep; formation energies were 0.5 eV off for Schottky and Frenkel pairs, nearly all in halides, and a like calculation of neutral oxygen vacancies was 0.8 eV off. All those tests but the oxygen vacancies' had VASP's energies for the supercells, and not our DFT code's. For those energies the cells weren't relaxed again in our DFT code, which would usually change the energies only slightly. A capture's relaxation and emission peak are more sensitive to that."}, "notes": ["The remaining notes are on the crystal's structure and ground state.", "The gap in r²SCAN is typically 20 to 30% too narrow, by our tests."], "values": {"host_band_gap_eV": 7.17, "stable_charges": null, "transition_levels": [{"charges": "+1/0", "above_valence_band_eV": null, "below_conduction_band_eV": null}, {"charges": "0/-1", "above_valence_band_eV": 2.8, "below_conduction_band_eV": 4.38}], "formation_energy_with_fermi_level_at_valence_band_top_eV": {"+1": null, "0": 2.54, "-1": 5.34}, "formation_energy_with_fermi_level_in_mid_gap_eV": 1.76, "growth_for_these_energies": {"favours_the_defect": "most", "chemical_potentials_from_elements_at_0_K_eV": {"N": -1.03, "O": -3.35}, "in_equilibrium_with": ["N₂ gas at 1000 K and 1 bar", "solid Mg₃(BO₃)₂ from the Materials Project", "solid BN from the Materials Project"]}, "unpaired_electrons": {"+1": null, "0": 1, "-1": 0}, "capture_of_a_carrier": {"charge_before": 0, "captures": "electron", "zero_phonon_line_eV": 4.38, "relaxation_energy_eV": 1.64, "mean_phonon_energy_meV": 104, "huang_rhys_factor": null, "classical_barrier_to_nonradiative_capture_eV": null, "emission_peak_if_radiative_eV": 2.74, "emission_width_at_300_K_eV": 0.99}}, "structure": {"cell": {"a": 3.111, "b": 6.162, "c": 9.202, "alpha": 104.43, "beta": 90.26, "gamma": 92.08}, "sites": [["Mg", "2i", 0.2313, 0.2098, 0.3543], ["Mg", "2i", 0.2657, 0.6271, 0.8973], ["B", "2i", 0.1644, 0.1205, 0.8308], ["B", "2i", 0.1995, 0.6817, 0.3569], ["O", "2i", 0.0632, 0.8618, 0.3001], ["O", "2i", 0.2357, 0.3042, 0.9466], ["O", "2i", 0.2416, 0.4775, 0.2583], ["O", "2i", 0.2708, 0.7249, 0.5053], ["O", "2i", 0.2771, 0.9069, 0.8197]], "relaxed_in": "r²SCAN", "starting_structure": "a measured one from the Crystallography Open Database"}, "ground_state": {"method": "r²SCAN", "program": "our DFT code", "energy_above_hull_meV_per_atom": 0, "magnetic_order": "none"}, "notes_on_the_results": {"notes": ["Charges from +1 to −1 were calculated, in a supercell of 108 atoms whose images lie 10.3 Å apart. There, at one mean-value k-point, away from Γ, VASP relaxed twelve defect structures with PBEsol, and then, with r²SCAN, the best at each charge that the defect held. A relaxation stops, often at its first step in the second functional, once it is predicted to gain under 4 meV more in the first or 8 meV in the second, and that gain is counted. One that runs out of steps may have up to 50 meV left. The size correction (after Kumagai and Oba) uses a static permittivity of 6.2 to 7.3 by axis. Of three sites it is on the one that is lowest at a charge of −1, by 0.73 and 1.26 eV in PBEsol. Its other charges were started only there, and on another site its levels may differ. Of the five sites that O has, only three were calculated.", "Aligned by the mean electrostatic potential, HSE06's valence-band top lies 0.91 eV below r²SCAN's, and its conduction-band bottom 0.25 eV above r²SCAN's, whose gap is 6.02 eV with the supercell's settings. Unless it is said below, a deep level stays put while those edges move, so its depth changes by that edge's shift.", "The formation energies and levels are from single points in our DFT code with r²SCAN, at the same k-point, on the structures that VASP relaxed: the perfect cell's and the defect's at charges of +1, 0 and −1. The elements' energies are our DFT code's too, as the chemical potentials are. The structures, the spins, the orbitals that decide which states count and the relaxation that follows a capture are VASP's. So are r²SCAN's own gap and band edges above, and the energy by which the perfect crystal traps a carrier, which therefore compares only roughly with the energies here.", "At a charge of −1, it has 3 B at 1.46 to 1.65 Å and 1 Mg at 2.09 Å, where O had 2 B at 1.42 Å and 1 Mg at 2.12 Å, and lies 0.6 Å off the site. At a charge of 0, with one unpaired electron and 70% of the atoms' spin on one N, it has 2 B at 1.45 Å and 1 Mg at 2.25 Å, where O had 2 B at 1.42 Å and 1 Mg at 2.12 Å. At a charge of +1, with two unpaired electrons and 62% of the atoms' spin on one N, it has 2 B at 1.51 Å, where O had 2 B at 1.42 Å and 1 Mg at 2.12 Å (of which 1 Mg is now 2.44 Å away).", "Where a closed shell's last filled and first empty orbitals lay close in energy and were at least partly localised, our DFT code relaxed it in r²SCAN both without spin and as a triplet. For the charge of +1, where they lay 0.29 eV apart, the triplet was then relaxed in VASP too, and there it lies 0.16 eV lower than the closed shell, and so takes its place. No state with opposed spins and no net moment was sought.", "At a charge of 0 the defect can capture an electron from the conduction-band bottom, which frees 4.38 eV. The atoms then move, by 3.4 amu^½ Å in mass-weighted distance, and give 1.64 eV to phonons, so the emission peaks at 2.74 eV. Of that relaxation, 0.47 eV is the correction for the cell's size, mostly for the ions' polarisation beyond it. The motion and its forces are only those within the cell. By the forces that set off that motion, the phonons' mean energy is 104 meV. That makes the band 0.97 eV wide at half its height in the cold, and 0.99 eV at 300 K. The classical barrier to capture and the Huang–Rhys factor are too sensitive to the small forces that were left on the initial structure to be given. Any error in HSE06's gap passes into these energies. Stiff modes rule the phonons' mean energy, and far softer ones the atoms' motion, so a Huang–Rhys factor made from that energy couldn't be trusted. The electron is taken from its band's edge, though by this method it first traps itself in this crystal, by 1.06 eV, which would lower the zero-phonon line by as much. In our tests in GaN, this method's emission peaks were 0.15 to 0.9 eV too low.", "This method gives each carrier all of its band edge's move from r²SCAN to HSE06, or none of it, though a carrier may really take a part. Carriers that several atoms near the defect share are given none, which may leave the calculated state too low at a charge of +1. So the energy at a charge of +1 turns on that, and isn't settled. That leaves the list of stable charges and the level (+1/0) unsettled.", "N₂ and O₂ are taken as no richer than at 1000 K and 1 bar, and all else is at 0 K. With the Fermi level less than 1.83 eV below the conduction-band bottom its energy is below zero, so it would form until it had pushed the Fermi level back.", "By this method, the last hole at a charge of +1 is bound hardly more deeply, if at all, than one that traps itself in the perfect crystal, which gains 1.12 eV with its self-interaction avoided. So it may belong or pass to the host, and that charge may not be stable. Each charge's spin was chosen at a k-point that splits degenerate levels, and in PBEsol unless another came close there or a triplet was run as above, so a higher one may be the true one. Only the nearest neighbours are listed, so longer bonds may be left out. HSE06 often makes so wide a gap too narrow, by a few tenths of an eV or, in the widest, by over 2 eV, so levels may lie further from one edge or both than is given, and one just inside the true gap may be missed. The edges' error also passes into the formation energies of charged states, and of those with a shallow or localised carrier.", "With two or more holes, this defect may have a lower structure than the search found, since the atoms around it can then bond or move in more ways than were tried. So the values that this is likeliest to change aren't given, and the others are for the structures that were found."]}, "run_times": {"this_property": ["Our DFT code, r²SCAN single point, 5 runs: from 12 s (18 atoms, 60 k-points) to 2.5 min (108 atoms, 1 k-point, spin-polarised) on 4 vCPUs, summing to 5.7 min.", "Our DFT code, HSE06 single point with band energies (18 atoms, 30 k-points, bands at 1 k-point): 47 s on 16 vCPUs (AMD EPYC).", "Our DFT code, r²SCAN single point with band energies (18 atoms, 120 k-points, bands at 4 k-points): 9 s on 16 vCPUs (AMD EPYC).", "Our DFT code, r²SCAN DFPT Γ-point phonons, permittivity and Born charges with their ground state (18 atoms, 60 k-points, further k-points of its own for the field's response): 32 s on 16 vCPUs (AMD EPYC).", "pydefect, finite-size charge corrections, 14 runs: 2 to 3 s each on 4 vCPUs (AMD EPYC), summing to 38 s.", "Our DFT code, r²SCAN relaxation of a supercell's atoms, to compare its spins, 2 runs (108 atoms, 1 k-point): 3.3 min (3 steps) and 5.2 min (spin-polarised, 6 steps) on 4 vCPUs (Intel Xeon).", "Its runs, timed or not, include those on the perfect crystal, and any on an element, but not those behind its hull of competing phases."]}}